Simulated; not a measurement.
{"formula": "Ba2ScIrO6", "space_group": "Fm-3m", "property": "electric field gradients and quadrupole couplings", "method": {"name": "r²SCAN", "program": "dft", "known_error": "In our tests on 74 crystals, none a known magnet or with a U, 83 quadrupole couplings lay typically 10% from the measured ones, but small ones can be far off, and in four salts with nearly degenerate d orbitals Fe's Mössbauer splittings were mostly 1.6 to 3 times too large."}, "notes": ["The gradients are for atoms at rest. Vzz is the tensor's principal value of largest size. A coupling is the size of eQVzz/h, for the isotope's tabulated quadrupole moment Q (Stone, IAEA, INDC(NDS)-0833, 2021).", "Spin–orbit coupling is left out, which can move the gradients at and beside Ir. In our tests it moved some heavy elements' by next to nothing, and Bi's in Bi₂Se₃ by over half.", "The gradients are those of the magnetic state, whose order, uneven filling of the orbitals or slight distortion can give a site a gradient or an asymmetry that the structure's symmetry forbids. Where it makes a site's atoms differ, the largest is given. An NQR line leaves out the hyperfine field of that order, which would split it.", "The remaining notes are on the crystal's structure and ground state.", "Without a U, r²SCAN can turn an insulating oxide or halide with moments into a metal.", "The magnetic orders were compared without spin–orbit coupling, which is strong on Ir, and can change which is lowest.", "r²SCAN can give a metal moments that are too large, or that the real one lacks, and can choose the wrong order."], "caution": "Some of these results are doubtful; see the notes after them.", "structure": {"cell": {"a": 8.145}, "sites": [["Ba", "8c", 0.25, 0.25, 0.25], ["Sc", "4a", 0, 0, 0], ["Ir", "4b", 0.5, 0.5, 0.5], ["O", "24e", 0.2577, 0, 0]], "relaxed_in": "r²SCAN", "starting_structure": "a guess, made by putting other elements into a known structure and scaling its cell"}, "values": {"sites": {"Ba": {"Vzz_1e21_V_per_m2": -0.02}, "Sc": {"Vzz_1e21_V_per_m2": -0.01}, "Ir": {"Vzz_1e21_V_per_m2": null}, "O": {"Vzz_1e21_V_per_m2": 8.01, "asymmetry": 0.0, "Vzz_axis": "along ⟨100⟩ (along its bonds to Ir and Sc)", "isotope": "17O", "quadrupole_coupling_size_MHz": 4.96, "highest_NQR_line_MHz": 1.49}}}, "ground_state": {"method": "r²SCAN", "program": "dft", "energy_above_hull_meV_per_atom": 0, "magnetic_order": "ferromagnetic"}, "notes_on_the_results": {"notes": ["In 10²¹ V/m², Vzz comes out as +0.19 (asymmetry 0.00) at Ir. That isn't given as a value, since this run lacks the harder PAW data that we use for that element.", "Among the atoms of O, Vzz lies along 3 different directions.", "By Löwdin's projections, O's p orbital along the axis of Vzz holds 1.53 electrons, and the two across it 1.71 each on average. These counts move charge from anions to cations, so they compare only between sites with like neighbours, and to about 0.03 electron. In our tests an imbalance of under 0.2 electron followed the gradient poorly.", "At Ba and Sc, a coarser mesh of k-points may change the gradient by up to a quarter, or by 0.04 × 10²¹ V/m² where it is small.", "At Ba the asymmetry comes out as 0.00, and 137Ba's coupling and highest NQR line as 0.122 and 0.061 MHz. Only Vzz is given as a value, and it shows only that the gradient is near zero, since in a metal so small a one may be mostly the k-mesh's noise.", "At Sc the asymmetry comes out as 0.00, and 45Sc's coupling and highest NQR line as 0.073 and 0.016 MHz. Only Vzz is given as a value, and it shows only that the gradient is near zero, since in a metal so small a one may be mostly the k-mesh's noise.", "The remaining notes are on the crystal's structure and ground state.", "The crystal's relaxation began in space group P2_1/c with 20 atoms in the primitive cell, and ended within 0.03 Å of the higher symmetry of space group Fm-3m.", "The Ir ions lie on a symmetry axis and, by a rough count from the net moment, may have their d level partly filled. Uniform strains that split it led to no clearly lower state, but no run started from a Jahn–Teller distortion that alternates from ion to ion. So r²SCAN could have missed a gap that needs such a distortion, or an order of the orbitals or charges.", "By the formula's charges, its Ir has four 5d electrons, and in an octahedron spin–orbit coupling usually leaves such an ion with no moment (J = 0). So the real crystal may well have no moments on Ir, and no order of them. In our tests K₂OsBr₆ and Ba₂YIrO₆ kept their moments even with the coupling, though both are really non-magnetic (Warzanowski et al., doi:10.1103/PhysRevB.108.125120, 2023; and Hammerath et al., arXiv:1707.06027, 2017)."]}, "run_times": {"this_property": ["r²SCAN single point with electric field gradients, 2 runs (20 atoms, spin-polarised): 33 s (360 k-points) and 47 s (720 k-points) on 16 vCPUs (Intel Xeon).", "r²SCAN single point (20 atoms, 864 k-points, spin-polarised): 71 s on 16 vCPUs (Intel Xeon).", "Together these used 40 vCPU-minutes."]}}